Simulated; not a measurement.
{"subject": "Diffusion of one Ta adatom on Co(0001) under 3% of biaxial compression", "series": ["Adatoms on Co(0001) under 3% of biaxial compression, in which the adatom changes", "Ta adatoms on Co(0001), under strain, in which the biaxial strain changes"], "substrate": "The cell has Co₆₄ and one adatom, in 9.76 × 9.76 Å at 60°, and is 22.0 Å high. It was cut from the hcp crystal (a = 2.516 Å in RPBE, and r²SCAN+rVV10's c/a of 1.626), with close-packed rows along x, and its lowest 32 atoms are held. In RPBE the slab's moments of over 0.3 μB are all parallel. The clean slab was relaxed in each semilocal method, also from one random shake, which found nothing lower by over 0.02 eV. No other reconstruction was tried, whatever the real face does.", "method": {"RPBE": "Plane-wave PAW in the DFT code, with a cutoff of 420 eV (the middle of a smooth one), 3 × 3 k-points centred on Γ, Gaussian smearing of 0.15 eV extrapolated to zero, and a dipole correction. Spin is collinear, with a free moment. Each site and saddle is converged to 0.03 eV/Å on DFT's own forces, and each saddle's DFT curvature along its path is negative or nearly zero, unless a doubt says otherwise. Forces had an SCF tolerance of 1e-6 eV an atom, which is looser than the default. Each energy had the default, and the program's search for lower electronic states. In a magnetic slab that search keeps the order of the slab's moments.", "r²SCAN+rVV10": "Converged in the same way at its own lattice constant (-2.1%), with a cutoff of 510 eV. Its points began at RPBE's, and it had no search of its own for other sites or paths.", "search": "The learned potential PET-OMat-S v1.0.0, corrected to this case's 12 RPBE points, proposed the structures. From 6 unlike places it found 2 sites and traced 2 paths between sites, and 4 exchanges with one surface atom, of which DFT followed the lowest if it came within about 0.6 eV of the hops. Every energy here is DFT's, but which sites a saddle joins, and the stability of each point in other directions, rest on that corrected potential. An exchange that DFT didn't follow can still end far below the adatom's lowest site.", "left_out": "The energies have no zero-point or thermal part, and no spin–orbit coupling. The cell is neutral, and the surface has no defects but those named."}, "known_errors": ["No measurement on a strained, capped, alloyed or partly covered metal was compared. Against 87 measured barriers on flat faces, mostly of metals, r²SCAN+rVV10's median error is 26% (0.08 eV), more often too high than too low, which misses our mark of 20%. Between cases that share an adatom or a substrate and differ by over 0.1 eV, it has the right order in 169 of 186 pairs, with a mean error of 47% of the mean difference. The measurements have errors too, and those of different laboratories sometimes differ severalfold. On the 67 that all three have, the median errors are 25% in r²SCAN+rVV10, 26% in PBEsol and 19% in RPBE.", "Against 26 measured adsorption energies of metal atoms, nearly all on metals, r²SCAN+rVV10's median error is 26% (0.53 eV; always guessing the measured median gives 15%), and it binds too strongly in 21. That misses our mark of 10%.", "A harder search from other starts, begun on another potential, was made for 24 random cases of this sort. It changed none of 31 barriers by over 0.03 eV, and 2 more had a value in only one of the searches. Rearranged structures are only met by chance, and it met one over 0.1 eV below the usual search's lowest in 1 of those cases. In one its lowest site was 1.6 eV (20%) higher.", "In 15 random cases on flat metals, two more layers with a finer k-mesh and more vacuum changed barriers by a mean of 0.01 eV (2% of their mean size) and at most 0.03 eV, and adsorption energies by a mean of 0.04 eV (1% or less of their mean size) and at most 0.14 eV. In 1 case the larger cell gave no barrier. In one more the two cells' lowest sites were unlike structures, 2.8 eV apart.", "In 11 random cases on flat metals, a wider cell changed barriers by a mean of 0.01 eV (3% of their mean size) and at most 0.07 eV, and adsorption energies by a mean of 0.04 eV (1% of their mean size) and at most 0.11 eV. In one more the two cells' lowest sites were unlike structures, 1.1 eV apart."], "meanings": "An adsorption energy is from the clean slab and the free atom, and is negative where the atom binds. A barrier for hopping is the highest saddle on the lowest route that was found from the adatom's lowest site to a copy of it, less that site's energy. A structure counts as rearranged, and not as a site, if an atom of the slab has left its place, or if the adatom lies over 2 Å below where it would touch the slab from above (by covalent radii).", "energies_eV": {"barrier for hopping, in the easiest direction": {"RPBE": 0.242, "r²SCAN+rVV10": 0.171}, "adsorption energy": {"RPBE": -5.904, "r²SCAN+rVV10": -6.528}}, "rates_per_second": {"about": "At 25, 100, 250 and 400 °C, for crossing one copy of that saddle from the site that its barrier counts from, by transition-state theory with no tunnelling or recrossing. Every method takes RPBE's prefactors, which treat the adatom alone, on a held slab, as a quantum harmonic oscillator. The prefactors haven't been checked against measurements, and an error of 0.1 eV in a barrier changes a rate 49-fold at 25 °C and 5.6-fold at 400 °C.", "hopping, in the easiest direction": {"prefactor": "2.0e12, 2.0e12, 2.0e12, 2.0e12 (from vibrations of 2.2, 2.2 and 5.3 THz at the site, and 2.4 and 5.2 THz across the saddle)", "note": "The barrier is under 3 kT from 400 °C in r²SCAN+rVV10. The motion is then no longer by separate hops, and the rate is only a scale.", "RPBE": "1.7e8, 1.1e9, 9.5e9, 3.1e10", "r²SCAN+rVV10": "2.6e9, 1.0e10, 4.6e10, 1.1e11"}}, "routes_in_RPBE": {"barrier for hopping, in the easiest direction": "Routes of this height span the whole plane. On the corrected potential one of them has 2 moves, of 1.4 and 1.4 Å, and advances by (-2.4, 0.0) Å."}, "sites_and_saddles_in_RPBE": {"lowest site": {"place": "an hcp hollow (above an atom of the second layer)", "nearest_neighbours_A": "3 Co at 2.27", "height_over_the_clean_slab's_outermost_atom_A": 1.74, "most_displaced_atom_of_the_slab": "Co, by 0.08 Å", "adatom's_Bader_charge_e": 0.71, "adatom's_Hirshfeld_moment_muB_along_the_top_layer's": -0.71, "change_in_the_work_function_eV": -1.1, "atoms_around_the_adatom_A": "Ta 0.00 0.00 0.00; Co 0.00 1.48 -1.72; Co 1.28 -0.74 -1.72; Co -1.28 -0.74 -1.72; Co 0.00 -2.81 -1.70; Co -2.43 1.40 -1.70; Co 2.43 1.40 -1.70; Co 0.00 0.00 -3.76; Co 1.22 3.53 -1.75; Co -3.67 -0.71 -1.75; Co -1.22 3.53 -1.75; Co 2.44 -2.82 -1.75; Co 3.67 -0.71 -1.75; Co -2.44 -2.82 -1.75"}, "saddle of the hop": {"energy_over_the_lowest_site_eV": 0.242, "place": "0.3 Å from a bridge", "nearest_neighbours_A": "2 Co at 2.23, 1 Co at 2.43", "height_over_the_clean_slab's_outermost_atom_A": 1.76, "most_displaced_atom_of_the_slab": "Co, by 0.13 Å", "adatom's_Bader_charge_e": 0.7, "adatom's_Hirshfeld_moment_muB_along_the_top_layer's": -0.79, "change_in_the_work_function_eV": -1.09, "adatom's_rough_share_of_the_motion_along_the_path": 0.86, "atoms_around_the_adatom_A": "Ta 0.00 0.00 0.00; Co -0.91 0.98 -1.79; Co 0.39 -1.28 -1.79; Co 1.57 0.91 -1.62; Co -2.07 -1.19 -1.66; Co 0.36 3.02 -1.72; Co 2.80 -1.21 -1.72; Co -3.31 0.91 -1.75; Co -0.87 -3.32 -1.75; Co -0.88 -0.51 -3.78; Co -2.09 3.03 -1.77; Co 1.58 -3.33 -1.77; Co 0.36 1.61 -3.77; Co 1.57 -0.50 -3.77"}, "other site 1": {"energy_over_the_lowest_site_eV": 0.213, "place": "an fcc hollow (above no atom of the second layer)", "nearest_neighbours_A": "3 Co at 2.27", "height_over_the_clean_slab's_outermost_atom_A": 1.78, "most_displaced_atom_of_the_slab": "Co, by 0.07 Å", "adatom's_Bader_charge_e": 0.71, "adatom's_Hirshfeld_moment_muB_along_the_top_layer's": -0.76, "change_in_the_work_function_eV": -1.12, "atoms_around_the_adatom_A": "Ta 0.00 0.00 0.00; Co -1.27 0.73 -1.74; Co 1.27 0.73 -1.74; Co 0.00 -1.47 -1.74; Co 0.00 2.81 -1.73; Co -2.44 -1.41 -1.73; Co 2.44 -1.41 -1.73; Co -1.22 -0.71 -3.79; Co 1.22 -0.71 -3.79; Co 0.00 1.41 -3.79; Co -2.44 2.82 -1.78; Co -3.66 0.70 -1.79; Co 2.44 2.82 -1.78; Co 3.66 0.70 -1.78; Co -1.22 -3.52 -1.78; Co 1.22 -3.52 -1.79"}}, "clean_surface": {"work_function_eV": {"RPBE": 4.9, "r²SCAN+rVV10": 5.22}, "top_layer's_d_band_centre_from_the_Fermi_level_eV": {"RPBE": {"Co": -1.43}}, "largest_Hirshfeld_moment_of_an_atom_muB": {"RPBE": 1.69, "r²SCAN+rVV10": 1.81}}, "free_atom": {"moment_muB": {"RPBE": 3.0, "r²SCAN+rVV10": 3.0}}, "run_times": ["r²SCAN+rVV10 relaxation of a bulk metal in the DFT code (2 atoms): 14 s on 8 vCPUs (AMD EPYC).", "r²SCAN+rVV10 relaxation of a clean slab (64 atoms): 282 s on 16 vCPUs (AMD EPYC).", "RPBE relaxation of a bulk metal in the DFT code (2 atoms): 13 s on 8 vCPUs (AMD EPYC).", "RPBE relaxation of a clean slab, 2 runs (64 atoms): 45 to 402 s each on 16 vCPUs (Intel Xeon, Intel Xeon 6975P-C).", "search for sites and paths on the learned potential PET-OMat-S v1.0.0 (65 atoms): 208 s on 8 vCPUs (AMD EPYC).", "RPBE single points that steer the search in the DFT code, 2 runs (65 atoms): 19 to 22 s each on one H100.", "search for sites and paths on the learned potential PET-OMat-S v1.0.0, corrected to the DFT points so far, 2 runs (65 atoms): 93 to 97 s each on 8 vCPUs (Intel Xeon).", "RPBE points that settle a minimum, and its search for lower states, in the DFT code, 2 runs (65 atoms): 33 to 36 s each on one H100.", "RPBE points that settle a saddle, and its search for lower states, in the DFT code (65 atoms): 46 s on one H100.", "RPBE single point of a clean slab, with the search for lower states, in the DFT code (64 atoms): 152 s on 16 vCPUs (AMD EPYC).", "RPBE states of a free atom in the DFT code (1 atoms): 17 s on 8 vCPUs (AMD EPYC).", "RPBE single points for the adatom's vibrations in the DFT code, 2 runs (65 atoms): 25 to 28 s each on one H100.", "r²SCAN+rVV10 single point of a clean slab, with the search for lower states, in the DFT code (64 atoms): 862 s on 16 vCPUs (Intel Xeon).", "r²SCAN+rVV10 states of a free atom in the DFT code (1 atoms): 64 s on 8 vCPUs (AMD EPYC).", "r²SCAN+rVV10 points that settle a minimum, and its search for lower states, in the DFT code, 2 runs (65 atoms): 37 to 48 s each on one H100.", "r²SCAN+rVV10 points that settle a saddle, and its search for lower states, in the DFT code (65 atoms): 62 s on one H100."]}